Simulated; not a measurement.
{"material": "amorphous Al₅₁Si₃₆B₁₃ oxide", "family": "silicate glasses and oxynitrides", "design": {"base": "Al", "second": "Si", "second_percent": 36, "third": "B", "third_percent": 13, "fourth": null, "fourth_percent": 0, "nitrogen": 0}, "nominal_atomic_percent": {"Al": 19.03, "B": 4.85, "O": 62.69, "Si": 13.43}, "method": "One cell of this glass, which learned potentials quenched from the melt and DFT then relaxed. One cell's values scatter about the glass's. Springs kept the hot anions from pairing. So fast a quench leaves more disorder than a real glass has, and the composition may really crystallise or unmix. VASP then calculated the cells in r²SCAN+rVV10 at one k-point, without spin. A cell counts as relaxed if no force is over 0.15 eV/Å. A learned potential proposes how the ions follow a strain or a field, and directions in which it slides are pinned. That can leave one cell's modulus a fifth too high. The moduli are Voigt's averages, an upper bound. Neighbours are counted within 1.32 times the cation's usual distance to its three nearest anions, and their means are over the cations. The mean bond length averages each kind of bond's median. The formation energy is from the elements' crystals and molecules, whose runs had their own cutoff and k-meshes, with no correction. The electrons' responses are plain r²SCAN's. The spectrum is of independent electrons on a finer mesh, with the empty bands raised by HSE06's shift. Tauc's line is fitted where α is 30,000 to 200,000 per cm, and no gap is given where it ends well below the cells' lowest transitions. The index is at 633 nm, from ε∞ in a finite field, with that spectrum's dispersion.", "check_against_measurements": {"summary": "Against measurements on dense films and bulk glasses of oxides and oxynitrides, this method's mean error, and its root-mean-square error in a change, were: density 1% low and 5% (45 cases); Young's modulus 18% low and 21% (29 cases); index 1% high and 3% (34 cases); dielectric constant κ 3% low and 37% (76 cases); Tauc gap 13% low and 23% (31 cases, and 1 with no value). Over amorphous materials of all sorts, they were 1% high and 2% for 50 bond lengths, and 1% high and 13% for 53 coordination numbers. No formation energy or thermal conductivity was compared.", "properties": {"density": {"bar": "met", "least_change_taken_as_resolved": "12%"}, "Young's modulus": {"bar": "missed, with an error in a change of 21% (23% among films), against a bar of 11% and 64% for predicting no change", "least_change_taken_as_resolved": "26%"}, "refractive index": {"bar": "missed, with an error in a change of 4.1% among films, against a bar of 3.5% and 19% for predicting no change", "least_change_taken_as_resolved": "7%"}, "dielectric constant κ": {"bar": "missed, with an error in a change of 37% (45% among films), against a bar of 15% and 90% for predicting no change", "least_change_taken_as_resolved": "57%"}, "Tauc gap": {"bar": "missed, with an error in a change of 23%, against a bar of 9% and 39% for predicting no change", "least_change_taken_as_resolved": "26%"}, "mean bond length": {"bar": "missed, with an error in a change of 2.7% among films, against a bar of 2% and 22% for predicting no change", "least_change_taken_as_resolved": "4%"}, "mean coordination number": {"bar": "missed, with an error in a change of 13% (15% among films), against a bar of 10% and 69% for predicting no change", "least_change_taken_as_resolved": "17%"}}}, "atoms_in_the_cell": {"Al": 19, "B": 5, "O": 62, "Si": 13}, "density_g_per_cm3": 2.615, "youngs_modulus_gpa": 89.324, "mean_coordination": 4.0, "mean_bond_length_angstrom": 1.688, "formation_energy_ev_per_atom": -2.993, "static_dielectric_constant": 5.922, "refractive_index": 1.571, "tauc_gap_ev": 6.273, "bulk_modulus_gpa": 44.429, "shear_modulus_gpa": 38.339, "electronic_dielectric_constant": 2.436, "hse06_gap_between_levels_at_gamma_ev": 5.466, "failures": [], "structure_from_the_learned_potential": {"cubic_cell_side_angstrom": 10.709, "positions_angstrom": {"Al": [[1.92, 6.868, 7.029], [1.431, 3.346, 2.193], [5.511, 0.575, 10.091], [8.345, 0.205, 0.545], [3.98, 1.765, 1.492], [0.725, 3.461, 8.508], [3.48, 5.034, 2.152], [5.975, 4.712, 3.148], [7.019, 2.873, 0.957], [10.39, 2.352, 0.616], [4.41, 5.838, 5.274], [0.85, 8.301, 0.576], [6.673, 8.213, 10.239], [7.967, 3.359, 4.097], [7.267, 9.261, 2.484], [5.765, 4.7, 8.024], [5.505, 5.812, 0.116], [8.456, 6.489, 3.552], [2.048, 8.959, 8.845]], "B": [[8.761, 4.589, 7.862], [0.517, 9.45, 3.35], [5.254, 0.421, 3.798], [7.729, 5.207, 10.064], [10.078, 9.779, 9.51]], "O": [[7.222, 0.44, 7.162], [1.226, 8.867, 4.401], [0.666, 1.839, 1.942], [2.009, 10.695, 8.822], [8.244, 0.081, 2.391], [10.547, 10.588, 3.667], [8.326, 0.232, 4.894], [1.854, 4.967, 3.103], [3.648, 1.987, 6.484], [9.237, 9.922, 8.44], [4.416, 1.043, 2.999], [2.574, 5.759, 5.678], [5.715, 9.753, 3.382], [7.477, 9.243, 0.713], [1.724, 0.463, 5.671], [0.354, 8.796, 9.543], [2.027, 3.072, 4.728], [7.288, 0.49, 9.766], [5.267, 5.586, 6.681], [1.839, 4.771, 8.883], [7.548, 4.818, 8.599], [2.149, 8.709, 6.881], [0.245, 6.661, 7.042], [5.555, 1.903, 0.573], [5.185, 5.482, 1.791], [1.093, 2.617, 7.063], [8.759, 5.224, 6.661], [2.549, 8.711, 10.699], [4.781, 7.32, 4.458], [3.082, 2.421, 8.995], [4.782, 0.574, 8.545], [4.904, 10.026, 0.409], [3.63, 9.603, 4.803], [5.032, 7.621, 0.088], [2.979, 5.764, 0.514], [0.143, 4.873, 5.141], [7.469, 2.659, 5.606], [5.776, 0.842, 4.953], [9.264, 2.32, 3.572], [9.403, 5.682, 2.355], [0.716, 2.155, 9.833], [0.339, 6.686, 0.501], [6.786, 8.937, 8.677], [9.758, 3.882, 8.371], [2.866, 0.968, 0.43], [2.641, 7.113, 8.679], [9.389, 7.042, 4.89], [6.757, 4.355, 0.074], [7.398, 7.685, 2.985], [5.514, 3.013, 8.045], [9.029, 5.151, 10.492], [0.541, 8.939, 2.12], [7.071, 6.515, 10.217], [7.435, 5.087, 4.074], [9.927, 10.502, 10.651], [6.764, 3.173, 2.686], [4.398, 4.712, 3.924], [8.602, 2.063, 0.656], [4.575, 5.321, 9.345], [3.747, 8.457, 2.296], [3.174, 3.309, 1.774], [0.248, 4.076, 0.989]], "Si": [[2.929, 5.684, 9.607], [9.974, 6.026, 5.951], [2.172, 1.288, 9.74], [7.636, 10.27, 8.415], [4.01, 8.744, 0.719], [2.148, 9.638, 5.483], [1.665, 4.672, 4.721], [2.1, 2.007, 6.016], [4.443, 8.677, 3.753], [10.092, 5.498, 0.938], [7.202, 1.086, 5.698], [9.205, 0.722, 3.623], [4.298, 2.001, 7.968]]}}, "structure_relaxed_by_dft": {"cubic_cell_side_angstrom": 10.69, "positions_angstrom": {"Al": [[1.918, 6.855, 7.027], [1.431, 3.321, 2.218], [5.501, 0.574, 10.072], [8.337, 0.199, 0.541], [3.971, 1.764, 1.493], [0.712, 3.456, 8.492], [3.464, 5.035, 2.146], [5.958, 4.702, 3.153], [7.011, 2.859, 0.961], [10.379, 2.326, 0.625], [4.395, 5.83, 5.276], [0.863, 8.271, 0.561], [6.668, 8.191, 10.209], [7.969, 3.364, 4.088], [7.239, 9.248, 2.463], [5.751, 4.685, 8.016], [5.501, 5.796, 0.124], [8.427, 6.489, 3.549], [2.055, 8.948, 8.819]], "B": [[8.734, 4.586, 7.841], [0.52, 9.411, 3.333], [5.244, 0.431, 3.798], [7.717, 5.188, 10.051], [10.076, 9.773, 9.484]], "O": [[7.208, 0.457, 7.156], [1.228, 8.83, 4.392], [0.681, 1.808, 1.946], [1.995, 10.684, 8.794], [8.217, 0.086, 2.383], [10.516, 10.542, 3.65], [8.317, 0.241, 4.893], [1.845, 4.969, 3.097], [3.628, 1.976, 6.461], [9.233, 9.915, 8.414], [4.398, 1.044, 2.998], [2.562, 5.747, 5.677], [5.708, 9.74, 3.377], [7.486, 9.217, 0.698], [1.694, 0.46, 5.648], [0.364, 8.777, 9.52], [1.999, 3.068, 4.703], [7.277, 0.486, 9.749], [5.244, 5.586, 6.689], [1.831, 4.763, 8.861], [7.524, 4.804, 8.584], [2.152, 8.692, 6.87], [0.241, 6.659, 7.038], [5.546, 1.897, 0.576], [5.175, 5.476, 1.798], [1.082, 2.616, 7.047], [8.729, 5.241, 6.648], [2.555, 8.694, 10.67], [4.758, 7.308, 4.46], [3.087, 2.424, 8.975], [4.771, 0.559, 8.524], [4.919, 10.002, 0.415], [3.623, 9.607, 4.794], [5.029, 7.599, 0.086], [2.968, 5.762, 0.522], [0.124, 4.881, 5.125], [7.468, 2.673, 5.599], [5.768, 0.846, 4.954], [9.26, 2.323, 3.559], [9.375, 5.672, 2.358], [0.717, 2.16, 9.816], [0.342, 6.659, 0.485], [6.783, 8.913, 8.649], [9.731, 3.871, 8.343], [2.87, 0.962, 0.425], [2.649, 7.098, 8.666], [9.366, 7.061, 4.875], [6.739, 4.338, 0.08], [7.362, 7.667, 2.96], [5.512, 2.998, 8.009], [9.02, 5.116, 10.477], [0.551, 8.9, 2.103], [7.071, 6.501, 10.208], [7.417, 5.087, 4.074], [9.926, 10.501, 10.627], [6.759, 3.171, 2.686], [4.383, 4.703, 3.931], [8.592, 2.058, 0.658], [4.568, 5.296, 9.337], [3.74, 8.442, 2.295], [3.169, 3.308, 1.774], [0.245, 4.051, 1.021]], "Si": [[2.924, 5.67, 9.594], [9.946, 6.042, 5.939], [2.169, 1.291, 9.719], [7.629, 10.251, 8.391], [4.011, 8.726, 0.718], [2.138, 9.619, 5.471], [1.648, 4.676, 4.713], [2.079, 2.0, 5.993], [4.438, 8.67, 3.752], [10.079, 5.476, 0.945], [7.195, 1.1, 5.695], [9.192, 0.72, 3.615], [4.291, 1.987, 7.94]]}}, "run_times": ["melt and quench on the learned potential PET-MAD-S 1.6 (with VASP's single points, to correct its pressure), 6 runs (99 to 102 atoms): 13,085 to 13,362 s each on 4 vCPUs (AMD EPYC).", "r²SCAN+rVV10 relaxation in VASP, 6 runs (99 to 102 atoms): 189 to 662 s each on 16 vCPUs (AMD EPYC, Intel Xeon).", "r²SCAN response to a field in VASP, 4 runs (99 to 102 atoms): 517 to 1,434 s each on 16 vCPUs (AMD EPYC, Intel Xeon).", "r²SCAN+rVV10 force constants in VASP, 4 runs (99 to 102 atoms): 348 to 772 s each on 16 vCPUs (AMD EPYC, Intel Xeon).", "r²SCAN+rVV10 elastic constants in VASP, 6 runs (99 to 102 atoms): 638 to 885 s each on 16 vCPUs (AMD EPYC, Intel Xeon).", "HSE06 levels in VASP, 4 runs (99 to 102 atoms): 120 to 192 s each on 16 vCPUs (AMD EPYC).", "r²SCAN optical spectrum in VASP, 4 runs (99 to 102 atoms): 402 to 1,094 s each on 16 vCPUs (AMD EPYC, Intel Xeon).", "r²SCAN response to a field in VASP (again, by damped steps, as the Born charges had missed their sum rule), 2 runs (99 to 102 atoms): 1,635 to 2,308 s each on 16 vCPUs (AMD EPYC)."]}